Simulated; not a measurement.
{"material": "amorphous Ti₀.₆Hf₀.₄O₂ on Ge", "family": "amorphous insulators on silicon, germanium and other cubic channels", "design": {"channel": "Ge", "host": "Ti", "guest": "Hf", "share": 0.4, "nitrogen": 0}, "what": "one periodic stack of amorphous Ti₀.₆Hf₀.₄O₂ and Ge(001), with two interfaces", "formula": "Hf16Ti24Ge88O96", "method": "A stack is periodic, with two abrupt interfaces on Ge(001), and has no native oxide, interlayer, hydrogen or fixed charge. The insulator has just enough extra anions to take the electrons of the faces' cut bonds. The insulator was melted and quenched between the faces by the learned potential PET-MAD, with every mass set to 25 u, under restraints that keep the channel whole, its back bonds free of anions, the anions apart and the film unpolarised. Then r²SCAN relaxed it for up to about eight steps at one k-point, with the channel's inner planes held, and lined up the two sides by the potentials at their atoms. The insulator's edges are medians over 6 cells of the glass alone, which PET-MAD quenched and r²SCAN relaxed. They are from PBE0 with 1/ε∞ of exact exchange, in one snapshot of PET-MAD's zero-point and 300 K vibrations. The channel's edges are HSE06's at r²SCAN's lattice, with the valence edge raised as spin–orbit coupling raises r²SCAN's. The code is our DFT code, but for the channel's lattice and spin–orbit shift and the glass's ε∞, which are VASP's.", "check_against_measurements": {"summary": "This method failed its check, against internal photoemission from one group on 12 channels and photoemission from seven groups on silicon. Between channels, a change in the insulator's conduction edge over the channel's valence edge was 0.68 eV off (root mean square), where 0.5 was allowed and predicting no change gives 0.70. A change of insulator was 0.69 eV off for electrons, against 0.64, and 0.87 for holes, against 0.92. Without silica, both were about twice as far off as predicting no change. Against internal photoemission, the conduction edges of insulators other than silica lay 0.5 eV too low on silicon, on average, and 0.5 eV too high on germanium. Barriers for holes were 0.7 eV too high on average, and Al₂O₃'s and HfO₂'s on silicon 0.9 to 2.3 eV too high. Nine of the alloy channels weren't compared, SiGe among them. The channel's gap, which the barrier for electrons subtracts, is unchecked, as are the density, the permittivity and the bonds.", "properties": {}}, "caveats": ["The potential feels no long-range field, and it sets where the ions near the interface end up, and so the interface's dipole. Melting eight pairs again in r²SCAN moved their mean barriers by up to 0.7 eV, and the standard errors leave that out.", "A stack has a gap if r²SCAN gives it over 0.3 eV at its one k-point. The others are averaged in, and the mean is unsound if they are the majority.", "By our own rule, a cell is partly crystallised if its cations' strongest Bragg peak is over half a perfect crystal's. Glassy ones have 0.15 to 0.4 of it, and some lie between.", "The hybrid's gaps of these glasses can miss those of real films by about 2 eV either way. Silica's is 9.9 eV against a measured 8.9 (Afanas'ev and Stesmans, 2000)."], "this_stack": {"electron_barrier_ev": 1.771, "hole_barrier_ev": 2.525, "r2scan_gap_at_one_k_point_ev": 0.317}, "mean_of_all_stacks": {"electron_barrier_ev": 1.535, "hole_barrier_ev": 2.761, "percent_with_a_gap": 100.0}, "partly_crystallised": false, "strongest_bragg_peak_of_the_cations": 0.244, "mean_atom_of_the_channel_faces": {"bonds_to_insulator_anions": 2.0, "bonds_to_insulator_cations": 0.0, "bonds_along_the_face": 0.0, "share_with_under_four_bonds": 0.125}, "largest_force_left_ev_angstrom": 0.707, "quench_ps": 13.8, "structure_from_learned_potential": {"lattice_angstrom": [[11.361, 0.0, 0.0], [0.0, 11.361, 0.0], [0.0, 0.0, 31.687]], "sites_fractional": [["Ge", 0.9711, 0.9942, 0.4486], ["Ge", 0.256, 0.2815, 0.4568], ["Ge", 0.9819, 0.4922, 0.4665], ["Ge", 0.2718, 0.7859, 0.4601], ["Ge", 0.4813, 0.9915, 0.443], ["Ge", 0.777, 0.2621, 0.4531], ["Ge", 0.4715, 0.4842, 0.4486], ["Ge", 0.7827, 0.7758, 0.4473], ["Ge", 0.1138, 0.3873, 0.4087], ["Ge", 0.3599, 0.1354, 0.4062], ["Ge", 0.12, 0.874, 0.4088], ["Ge", 0.3626, 0.6316, 0.4069], ["Ge", 0.6243, 0.3718, 0.4084], ["Ge", 0.8731, 0.1307, 0.4005], ["Ge", 0.6249, 0.8718, 0.403], ["Ge", 0.8924, 0.6235, 0.4058], ["Ge", 0.0057, 0.2547, 0.3597], ["Ge", 0.2443, 0.0009, 0.3615], ["Ge", 0.0051, 0.7501, 0.3593], ["Ge", 0.2443, 0.5008, 0.361], ["Ge", 0.4992, 0.249, 0.3612], ["Ge", 0.7469, 0.0002, 0.3586], ["Ge", 0.4973, 0.7465, 0.36], ["Ge", 0.7502, 0.5027, 0.3624], ["Ge", 0.125, 0.125, 0.3137], ["Ge", 0.375, 0.375, 0.3137], ["Ge", 0.125, 0.625, 0.3137], ["Ge", 0.375, 0.875, 0.3137], ["Ge", 0.625, 0.125, 0.3137], ["Ge", 0.875, 0.375, 0.3137], ["Ge", 0.625, 0.625, 0.3137], ["Ge", 0.875, 0.875, 0.3137], ["Ge", 0.0, 0.0, 0.2689], ["Ge", 0.25, 0.25, 0.2689], ["Ge", 0.0, 0.5, 0.2689], ["Ge", 0.25, 0.75, 0.2689], ["Ge", 0.5, 0.0, 0.2689], ["Ge", 0.75, 0.25, 0.2689], ["Ge", 0.5, 0.5, 0.2689], ["Ge", 0.75, 0.75, 0.2689], ["Ge", 0.125, 0.375, 0.2241], ["Ge", 0.375, 0.125, 0.2241], ["Ge", 0.125, 0.875, 0.2241], ["Ge", 0.375, 0.625, 0.2241], ["Ge", 0.625, 0.375, 0.2241], ["Ge", 0.875, 0.125, 0.2241], ["Ge", 0.625, 0.875, 0.2241], ["Ge", 0.875, 0.625, 0.2241], ["Ge", 0.0, 0.25, 0.1793], ["Ge", 0.25, 0.0, 0.1793], ["Ge", 0.0, 0.75, 0.1793], ["Ge", 0.25, 0.5, 0.1793], ["Ge", 0.5, 0.25, 0.1793], ["Ge", 0.75, 0.0, 0.1793], ["Ge", 0.5, 0.75, 0.1793], ["Ge", 0.75, 0.5, 0.1793], ["Ge", 0.125, 0.125, 0.1344], ["Ge", 0.375, 0.375, 0.1344], ["Ge", 0.125, 0.625, 0.1344], ["Ge", 0.375, 0.875, 0.1344], ["Ge", 0.625, 0.125, 0.1344], ["Ge", 0.875, 0.375, 0.1344], ["Ge", 0.625, 0.625, 0.1344], ["Ge", 0.875, 0.875, 0.1344], ["Ge", 0.9919, 0.0047, 0.0877], ["Ge", 0.2524, 0.2508, 0.0917], ["Ge", 0.9975, 0.5014, 0.0878], ["Ge", 0.2518, 0.7506, 0.0898], ["Ge", 0.5076, 0.9903, 0.0899], ["Ge", 0.761, 0.2467, 0.0884], ["Ge", 0.4981, 0.5026, 0.0896], ["Ge", 0.7519, 0.7527, 0.0869], ["Ge", 0.134, 0.3775, 0.0471], ["Ge", 0.3812, 0.1224, 0.0521], ["Ge", 0.1191, 0.8721, 0.0482], ["Ge", 0.3869, 0.6397, 0.044], ["Ge", 0.636, 0.3817, 0.0502], ["Ge", 0.8771, 0.1272, 0.0354], ["Ge", 0.6423, 0.8885, 0.0397], ["Ge", 0.8777, 0.6301, 0.0405], ["Ge", 0.0495, 0.2363, 0.9963], ["Ge", 0.2389, 0.0139, 0.0109], ["Ge", 0.0268, 0.7374, 0.9956], ["Ge", 0.2428, 0.5227, 0.005], ["Ge", 0.5194, 0.2398, 0.0124], ["Ge", 0.7281, 0.034, 0.9798], ["Ge", 0.5305, 0.7424, 0.9958], ["Ge", 0.7313, 0.5163, 0.9996], ["O", 0.6658, 0.4054, 0.8445], ["O", 0.3416, 0.223, 0.8091], ["O", 0.6868, 0.0649, 0.5619], ["Ti", 0.4005, 0.1366, 0.8707], ["Ti", 0.2081, 0.1482, 0.6389], ["O", 0.9931, 0.0435, 0.9086], ["O", 0.131, 0.1171, 0.7529], ["O", 0.9596, 0.2169, 0.8263], ["O", 0.2922, 0.919, 0.7707], ["O", 0.8258, 0.9871, 0.8027], ["O", 0.4961, 0.9286, 0.6901], ["Ti", 0.2371, 0.8018, 0.5711], ["O", 0.902, 0.1153, 0.7241], ["O", 0.1979, 0.2414, 0.5056], ["Ti", 0.238, 0.6601, 0.6594], ["Ti", 0.5236, 0.1311, 0.688], ["Ti", 0.8982, 0.6373, 0.8654], ["O", 0.5737, 0.879, 0.8008], ["Ti", 0.6762, 0.5617, 0.8297], ["O", 0.1104, 0.8856, 0.5811], ["O", 0.3498, 0.7014, 0.7762], ["O", 0.3696, 0.4739, 0.8152], ["O", 0.2581, 0.2937, 0.6464], ["O", 0.5512, 0.4053, 0.7654], ["Ti", 0.351, 0.9351, 0.6606], ["O", 0.5257, 0.5696, 0.4892], ["Hf", 0.3652, 0.4174, 0.6645], ["O", 0.5273, 0.6236, 0.823], ["O", 0.5876, 0.3411, 0.923], ["O", 0.9709, 0.2664, 0.5478], ["Ti", 0.448, 0.553, 0.7622], ["O", 0.201, 0.0005, 0.6747], ["O", 0.8399, 0.9182, 0.4714], ["O", 0.8533, 0.8175, 0.6015], ["Ti", 0.7217, 0.3915, 0.756], ["Ti", 0.225, 0.7866, 0.7479], ["O", 0.9699, 0.793, 0.8596], ["Ti", 0.4394, 0.3879, 0.9286], ["O", 0.1571, 0.1246, 0.5861], ["O", 0.9052, 0.7749, 0.7656], ["O", 0.2011, 0.8819, 0.9076], ["Hf", 0.5157, 0.2446, 0.7904], ["O", 0.713, 0.8369, 0.7262], ["O", 0.0523, 0.3093, 0.9456], ["Ti", 0.0474, 0.8952, 0.9006], ["O", 0.424, 0.33, 0.9835], ["O", 0.6756, 0.1378, 0.6796], ["Ti", 0.9893, 0.3871, 0.8097], ["O", 0.9402, 0.5581, 0.6123], ["O", 0.3561, 0.2966, 0.8909], ["O", 0.5623, 0.075, 0.4797], ["O", 0.5375, 0.1668, 0.8484], ["O", 0.7666, 0.5542, 0.885], ["O", 0.7854, 0.4381, 0.9576], ["O", 0.4187, 0.0346, 0.9158], ["Hf", 0.851, 0.1504, 0.7827], ["O", 0.3141, 0.9131, 0.9794], ["O", 0.7496, 0.2928, 0.6159], ["O", 0.6263, 0.7387, 0.6473], ["Hf", 0.9597, 0.948, 0.606], ["Ti", 0.6398, 0.3732, 0.6472], ["O", 0.1367, 0.7297, 0.7961], ["Ti", 0.0266, 0.8336, 0.8027], ["O", 0.7264, 0.3554, 0.7], ["Ti", 0.0776, 0.1582, 0.5346], ["O", 0.9703, 0.9112, 0.6742], ["O", 0.4772, 0.7882, 0.947], ["O", 0.6829, 0.6288, 0.5729], ["Hf", 0.533, 0.6118, 0.6136], ["O", 0.501, 0.2985, 0.6782], ["Hf", 0.2454, 0.3599, 0.8376], ["O", 0.2693, 0.4648, 0.9544], ["O", 0.3886, 0.6035, 0.6526], ["O", 0.2954, 0.791, 0.693], ["O", 0.9368, 0.045, 0.5532], ["O", 0.7331, 0.5405, 0.7755], ["O", 0.3771, 0.7621, 0.8686], ["O", 0.872, 0.1028, 0.625], ["Hf", 0.802, 0.661, 0.6206], ["O", 0.6128, 0.1409, 0.9852], ["O", 0.0586, 0.1599, 0.6671], ["O", 0.6223, 0.868, 0.5148], ["Hf", 0.0045, 0.5218, 0.6668], ["Ti", 0.9648, 0.7822, 0.7095], ["Hf", 0.4129, 0.8418, 0.8126], ["Ti", 0.3881, 0.5956, 0.8598], ["O", 0.9472, 0.5382, 0.8252], ["O", 0.0916, 0.9634, 0.8301], ["O", 0.073, 0.3761, 0.8688], ["O", 0.7698, 0.18, 0.5005], ["O", 0.2326, 0.7629, 0.513], ["O", 0.0805, 0.8885, 0.7439], ["O", 0.4592, 0.5378, 0.9044], ["Ti", 0.3606, 0.8874, 0.9241], ["O", 0.3908, 0.8856, 0.4694], ["O", 0.193, 0.6832, 0.6066], ["O", 0.7519, 0.683, 0.4888], ["O", 0.9917, 0.5963, 0.9102], ["O", 0.882, 0.6604, 0.6824], ["O", 0.6238, 0.6209, 0.9828], ["Ti", 0.5852, 0.7899, 0.6996], ["O", 0.2362, 0.5244, 0.8748], ["O", 0.1321, 0.3848, 0.7892], ["O", 0.1778, 0.177, 0.858], ["O", 0.0597, 0.0672, 0.4842], ["Hf", 0.2124, 0.0714, 0.806], ["Hf", 0.0073, 0.2077, 0.8888], ["Ti", 0.0659, 0.0448, 0.7079], ["O", 0.488, 0.1369, 0.7437], ["O", 0.3556, 0.0007, 0.8387], ["Hf", 0.8235, 0.1805, 0.568], ["O", 0.8816, 0.3465, 0.768], ["O", 0.6858, 0.5236, 0.6447], ["O", 0.6951, 0.2279, 0.7801], ["Hf", 0.1158, 0.4824, 0.9187], ["O", 0.7622, 0.714, 0.8333], ["O", 0.3422, 0.8752, 0.6086], ["Hf", 0.599, 0.696, 0.5232], ["Ti", 0.6857, 0.0117, 0.5102], ["O", 0.497, 0.4341, 0.6178], ["O", 0.8672, 0.3831, 0.466], ["O", 0.1851, 0.5061, 0.6639], ["Hf", 0.7408, 0.8406, 0.7891], ["O", 0.9952, 0.8219, 0.951], ["O", 0.0992, 0.6845, 0.7023], ["O", 0.5328, 0.6593, 0.7291], ["O", 0.3608, 0.4777, 0.725], ["O", 0.3847, 0.0943, 0.6508], ["Hf", 0.8519, 0.2169, 0.6726], ["O", 0.3721, 0.3806, 0.4713], ["O", 0.4619, 0.691, 0.5655], ["Ti", 0.7327, 0.3899, 0.9014], ["O", 0.9463, 0.3668, 0.6759], ["O", 0.1526, 0.1215, 0.9839], ["O", 0.8432, 0.2781, 0.8962], ["O", 0.1224, 0.6125, 0.9817]]}, "structure_after_r2scan": {"lattice_angstrom": [[11.361, 0.0, 0.0], [0.0, 11.361, 0.0], [0.0, 0.0, 31.687]], "sites_fractional": [["Ge", 0.9783, 0.9938, 0.4464], ["Ge", 0.2501, 0.2908, 0.4561], ["Ge", 0.9248, 0.5185, 0.4808], ["Ge", 0.2696, 0.7805, 0.4568], ["Ge", 0.4776, 0.9876, 0.4419], ["Ge", 0.7696, 0.2604, 0.4521], ["Ge", 0.4749, 0.4794, 0.444], ["Ge", 0.7746, 0.7793, 0.4548], ["Ge", 0.1086, 0.3997, 0.4049], ["Ge", 0.3559, 0.1361, 0.4051], ["Ge", 0.1183, 0.8694, 0.4078], ["Ge", 0.3652, 0.6303, 0.4065], ["Ge", 0.6204, 0.3622, 0.4063], ["Ge", 0.877, 0.1341, 0.4014], ["Ge", 0.6252, 0.8718, 0.4004], ["Ge", 0.894, 0.6089, 0.402], ["Ge", 0.0066, 0.2566, 0.3585], ["Ge", 0.2421, 0.9986, 0.3608], ["Ge", 0.0021, 0.7473, 0.3585], ["Ge", 0.2476, 0.503, 0.359], ["Ge", 0.4952, 0.2457, 0.3593], ["Ge", 0.7513, 0.0026, 0.3585], ["Ge", 0.4971, 0.7443, 0.359], ["Ge", 0.7469, 0.4958, 0.361], ["Ge", 0.125, 0.125, 0.3137], ["Ge", 0.375, 0.375, 0.3137], ["Ge", 0.125, 0.625, 0.3137], ["Ge", 0.375, 0.875, 0.3137], ["Ge", 0.625, 0.125, 0.3137], ["Ge", 0.875, 0.375, 0.3137], ["Ge", 0.625, 0.625, 0.3137], ["Ge", 0.875, 0.875, 0.3137], ["Ge", 0.0, 0.0, 0.2689], ["Ge", 0.25, 0.25, 0.2689], ["Ge", 0.0, 0.5, 0.2689], ["Ge", 0.25, 0.75, 0.2689], ["Ge", 0.5, 0.0, 0.2689], ["Ge", 0.75, 0.25, 0.2689], ["Ge", 0.5, 0.5, 0.2689], ["Ge", 0.75, 0.75, 0.2689], ["Ge", 0.125, 0.375, 0.2241], ["Ge", 0.375, 0.125, 0.2241], ["Ge", 0.125, 0.875, 0.2241], ["Ge", 0.375, 0.625, 0.2241], ["Ge", 0.625, 0.375, 0.2241], ["Ge", 0.875, 0.125, 0.2241], ["Ge", 0.625, 0.875, 0.2241], ["Ge", 0.875, 0.625, 0.2241], ["Ge", 0.0, 0.25, 0.1793], ["Ge", 0.25, 0.0, 0.1793], ["Ge", 0.0, 0.75, 0.1793], ["Ge", 0.25, 0.5, 0.1793], ["Ge", 0.5, 0.25, 0.1793], ["Ge", 0.75, 0.0, 0.1793], ["Ge", 0.5, 0.75, 0.1793], ["Ge", 0.75, 0.5, 0.1793], ["Ge", 0.125, 0.125, 0.1344], ["Ge", 0.375, 0.375, 0.1344], ["Ge", 0.125, 0.625, 0.1344], ["Ge", 0.375, 0.875, 0.1344], ["Ge", 0.625, 0.125, 0.1344], ["Ge", 0.875, 0.375, 0.1344], ["Ge", 0.625, 0.625, 0.1344], ["Ge", 0.875, 0.875, 0.1344], ["Ge", 0.9954, 0.0004, 0.0886], ["Ge", 0.2545, 0.2476, 0.0914], ["Ge", 0.9975, 0.4997, 0.0873], ["Ge", 0.2525, 0.7497, 0.0894], ["Ge", 0.5045, 0.9922, 0.0905], ["Ge", 0.7578, 0.2488, 0.0888], ["Ge", 0.5007, 0.4997, 0.0894], ["Ge", 0.7551, 0.7478, 0.0872], ["Ge", 0.1372, 0.3768, 0.0464], ["Ge", 0.3797, 0.1193, 0.0495], ["Ge", 0.119, 0.8682, 0.0465], ["Ge", 0.3852, 0.6329, 0.0428], ["Ge", 0.6336, 0.3783, 0.0472], ["Ge", 0.8908, 0.1366, 0.0383], ["Ge", 0.6244, 0.868, 0.0418], ["Ge", 0.8767, 0.6237, 0.0384], ["Ge", 0.0616, 0.2373, 0.9939], ["Ge", 0.2384, 0.0072, 0.0092], ["Ge", 0.0279, 0.7299, 0.9946], ["Ge", 0.2434, 0.5187, 0.0025], ["Ge", 0.5194, 0.2336, 0.01], ["Ge", 0.7235, 0.0327, 0.0067], ["Ge", 0.5244, 0.7262, 0.9921], ["Ge", 0.7327, 0.5091, 0.9965], ["O", 0.695, 0.3901, 0.8378], ["O", 0.3376, 0.2202, 0.8003], ["O", 0.6965, 0.0328, 0.5575], ["Ti", 0.3884, 0.1281, 0.868], ["Ti", 0.2089, 0.1312, 0.6352], ["O", 0.0002, 0.029, 0.9037], ["O", 0.1285, 0.1028, 0.7474], ["O", 0.9701, 0.1982, 0.8234], ["O", 0.293, 0.9099, 0.765], ["O", 0.8334, 0.9691, 0.7979], ["O", 0.4964, 0.9045, 0.6845], ["Ti", 0.2278, 0.7908, 0.5677], ["O", 0.9013, 0.0986, 0.7204], ["O", 0.1915, 0.247, 0.5037], ["Ti", 0.2381, 0.6445, 0.6535], ["Ti", 0.5203, 0.1156, 0.6836], ["Ti", 0.9007, 0.6249, 0.8635], ["O", 0.5782, 0.8658, 0.7943], ["Ti", 0.6868, 0.5489, 0.8249], ["O", 0.1046, 0.876, 0.5802], ["O", 0.3597, 0.6959, 0.7713], ["O", 0.364, 0.4755, 0.8088], ["O", 0.2585, 0.2753, 0.6448], ["O", 0.5506, 0.3831, 0.7643], ["Ti", 0.353, 0.9163, 0.6559], ["O", 0.5549, 0.5545, 0.4826], ["Hf", 0.3646, 0.403, 0.6608], ["O", 0.5357, 0.6011, 0.8187], ["O", 0.5933, 0.3326, 0.9146], ["O", 0.9653, 0.257, 0.5458], ["Ti", 0.4545, 0.5375, 0.7586], ["O", 0.2037, 0.9843, 0.6709], ["O", 0.8481, 0.9193, 0.4708], ["O", 0.8512, 0.7965, 0.5961], ["Ti", 0.722, 0.3727, 0.7551], ["Ti", 0.2311, 0.7735, 0.7439], ["O", 0.9749, 0.7799, 0.8561], ["Ti", 0.4466, 0.38, 0.9227], ["O", 0.1668, 0.1165, 0.5809], ["O", 0.9099, 0.7557, 0.7619], ["O", 0.202, 0.8608, 0.9029], ["Hf", 0.5164, 0.2181, 0.7855], ["O", 0.7206, 0.8206, 0.7207], ["O", 0.0618, 0.3006, 0.9423], ["Ti", 0.0468, 0.8781, 0.8984], ["O", 0.4295, 0.3109, 0.9755], ["O", 0.6714, 0.1229, 0.674], ["Ti", 0.989, 0.3707, 0.808], ["O", 0.9448, 0.5398, 0.6094], ["O", 0.3573, 0.2961, 0.8846], ["O", 0.557, 0.0585, 0.4821], ["O", 0.527, 0.1565, 0.8453], ["O", 0.7664, 0.5472, 0.8829], ["O", 0.786, 0.4278, 0.9549], ["O", 0.4072, 0.0268, 0.9125], ["Hf", 0.8565, 0.1342, 0.7798], ["O", 0.3098, 0.9062, 0.9764], ["O", 0.7471, 0.2771, 0.6123], ["O", 0.6313, 0.7193, 0.6424], ["Hf", 0.9505, 0.9316, 0.6037], ["Ti", 0.6393, 0.3531, 0.6459], ["O", 0.1417, 0.7153, 0.7914], ["Ti", 0.0308, 0.8193, 0.7986], ["O", 0.7276, 0.3333, 0.6987], ["Ti", 0.0772, 0.1523, 0.5329], ["O", 0.9697, 0.8926, 0.6697], ["O", 0.474, 0.7775, 0.9438], ["O", 0.6948, 0.5957, 0.5699], ["Hf", 0.5388, 0.5899, 0.6099], ["O", 0.4979, 0.2814, 0.6761], ["Hf", 0.2502, 0.3559, 0.8312], ["O", 0.2745, 0.4606, 0.9523], ["O", 0.3892, 0.5886, 0.6459], ["O", 0.2926, 0.774, 0.6878], ["O", 0.9425, 0.0367, 0.5511], ["O", 0.7342, 0.5256, 0.7693], ["O", 0.386, 0.7547, 0.8626], ["O", 0.8636, 0.0852, 0.622], ["Hf", 0.8057, 0.6406, 0.6183], ["O", 0.6205, 0.1292, 0.9858], ["O", 0.0552, 0.1358, 0.6606], ["O", 0.6518, 0.8366, 0.4978], ["Hf", 0.0074, 0.5035, 0.6641], ["Ti", 0.966, 0.7625, 0.7058], ["Hf", 0.4165, 0.8383, 0.8072], ["Ti", 0.3932, 0.59, 0.8554], ["O", 0.9424, 0.5213, 0.8236], ["O", 0.0953, 0.9518, 0.8232], ["O", 0.0851, 0.3627, 0.8653], ["O", 0.7651, 0.1659, 0.4977], ["O", 0.2288, 0.7543, 0.5095], ["O", 0.0823, 0.8704, 0.7383], ["O", 0.4629, 0.5315, 0.9006], ["Ti", 0.3562, 0.8776, 0.9218], ["O", 0.3844, 0.8835, 0.4664], ["O", 0.1888, 0.6657, 0.6007], ["O", 0.7928, 0.6542, 0.4903], ["O", 0.9959, 0.5821, 0.9073], ["O", 0.8816, 0.6401, 0.6792], ["O", 0.6259, 0.6139, 0.9788], ["Ti", 0.5913, 0.7711, 0.6951], ["O", 0.2406, 0.5214, 0.8708], ["O", 0.1283, 0.3747, 0.785], ["O", 0.1922, 0.1604, 0.8555], ["O", 0.0698, 0.0597, 0.4829], ["Hf", 0.2139, 0.062, 0.8002], ["Hf", 0.0193, 0.1947, 0.8855], ["Ti", 0.0658, 0.025, 0.7033], ["O", 0.487, 0.1087, 0.7395], ["O", 0.3584, 0.9949, 0.8324], ["Hf", 0.8227, 0.166, 0.5655], ["O", 0.8824, 0.3271, 0.7664], ["O", 0.6858, 0.5035, 0.6431], ["O", 0.6969, 0.2026, 0.777], ["Hf", 0.125, 0.4736, 0.9148], ["O", 0.7676, 0.7005, 0.8283], ["O", 0.3408, 0.8551, 0.6035], ["Hf", 0.6175, 0.6709, 0.5208], ["Ti", 0.6937, 0.0012, 0.5047], ["O", 0.4988, 0.4136, 0.6147], ["O", 0.8405, 0.3899, 0.4711], ["O", 0.1884, 0.4894, 0.6589], ["Hf", 0.7455, 0.8257, 0.7838], ["O", 0.9943, 0.8097, 0.9488], ["O", 0.0979, 0.6645, 0.6967], ["O", 0.54, 0.6417, 0.7245], ["O", 0.368, 0.4658, 0.7202], ["O", 0.3872, 0.0751, 0.6454], ["Hf", 0.8512, 0.1998, 0.6701], ["O", 0.3717, 0.3832, 0.4689], ["O", 0.4814, 0.6721, 0.5597], ["Ti", 0.7433, 0.3806, 0.8971], ["O", 0.948, 0.3481, 0.6723], ["O", 0.1493, 0.1124, 0.9816], ["O", 0.8587, 0.273, 0.8924], ["O", 0.1255, 0.6089, 0.9793]]}, "definitions": "The barrier for holes is the channel's valence edge less the insulator's, and that for electrons is the insulator's conduction edge less the channel's. By our own rule, the glass's valence edge passes over one filled level for every 20 anions, which in oxides usually puts it 0.2 to 0.7 eV under the highest, and with nitrogen can put it further. Its conduction edge passes over up to as many empty levels that are spread over fewer than ten atoms.", "run_times": ["r²SCAN and HSE06 on the channel's crystal in our DFT code (8 atoms): 44 s on 16 vCPUs (Intel Xeon).", "melt, quench and vibrations of the glass with PET-MAD, 6 runs (105 atoms): 894 to 1,101 s each on 4 vCPUs (Intel Xeon).", "r²SCAN relaxation of the glass in our DFT code, 6 runs (105 atoms): 194 to 494 s each on 16 vCPUs (AMD EPYC).", "levels of the glass in our DFT code, once with HSE06 and twice with dielectric-dependent PBE0, 6 runs (105 atoms): 345 to 821 s each on 16 vCPUs (AMD EPYC, Intel Xeon).", "melt and quench of the insulator on the channel with PET-MAD, 10 runs (224 atoms): 819 to 1,244 s each on 16 vCPUs (AMD EPYC, Intel Xeon).", "r²SCAN relaxation of the stack in our DFT code, 10 runs (224 atoms): 231 to 688 s each on 16 vCPUs (AMD EPYC, Intel Xeon)."]}